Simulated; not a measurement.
{"formula": "HfZr3O8", "space_group": "P-1", "property": "elastic stiffness", "method": {"name": "r²SCAN, from the stresses under strains of about 1% with the atoms relaxed, at 0 K", "program": "dft", "known_error": "In our tests of r²SCAN on semiconductors and insulators without moments, the bulk modulus was typically 6% from the measured one (167 crystals), and the shear modulus 4%, mostly too high (57)."}, "notes": ["The constants are the independent ones, in Voigt's notation, with x along a and y in the plane of a and b.", "The first three moduli are a polycrystal's, as Hill's means of Reuss's and Voigt's bounds, and they give the sound speeds and the Debye temperature. The hydrostatic bulk modulus is a single crystal's, in the limit of zero pressure. The minimum conductivity is Cahill's estimate of what vibrations alone would carry in the same solid fully disordered, at high temperature, and isn't the crystal's.", "An elastically stable crystal can still have unstable vibrations.", "The values leave out spin–orbit coupling.", "The remaining notes are on the crystal's structure and ground state.", "The gap in r²SCAN is typically 20 to 30% too narrow, by our tests."], "structure": {"cell": {"a": 5.144, "b": 5.322, "c": 10.43, "alpha": 89.94, "beta": 89.92, "gamma": 80.59}, "sites": [["Hf", "2i", 0.2236, 0.2091, 0.2291], ["Zr", "2i", 0.2233, 0.2091, 0.7292], ["Zr", "2i", 0.2245, 0.7098, 0.021], ["Zr", "2i", 0.224, 0.7095, 0.5214], ["O", "2i", 0.0488, 0.9766, 0.8782], ["O", "2i", 0.0497, 0.4786, 0.8709], ["O", "2i", 0.052, 0.9795, 0.3781], ["O", "2i", 0.0527, 0.4774, 0.3706], ["O", "2i", 0.4295, 0.3435, 0.583], ["O", "2i", 0.4305, 0.3447, 0.0842], ["O", "2i", 0.4308, 0.8467, 0.1667], ["O", "2i", 0.4322, 0.8427, 0.6669]], "relaxed_in": "r²SCAN", "starting_structure": "an ordered model of a disordered alloy, made by putting other elements into a structure from the Materials Project or the Crystallography Open Database and relaxing it with the learned potential PET-OMat"}, "values": {"bulk_modulus_GPa": 193, "shear_modulus_GPa": 94.6, "young_modulus_GPa": 244, "poisson_ratio": 0.29, "elastically_stable": true, "elastic_constants_GPa": {"C11": 326, "C12": 90.5, "C13": 176, "C22": 257, "C23": 166, "C33": 406, "C44": 88.8, "C55": 132, "C66": 91.5, "C14": -0.3, "C15": -2.0, "C16": -47.7, "C24": -0.6, "C25": -2.4, "C26": -8.9, "C34": -1.4, "C35": -0.1, "C36": 6.6, "C45": 10.1, "C46": -0.6, "C56": 0.7}, "density_g_per_cm3": 6.84, "hydrostatic_bulk_modulus_GPa": 181, "bulk_modulus_bounds_GPa": [181, 206], "shear_modulus_bounds_GPa": [89.6, 99.6], "universal_anisotropy_index": 0.7, "bulk_over_shear_modulus": 2.04, "young_moduli_along_x_y_z_GPa": [221, 187, 240], "linear_compressibilities_along_x_y_z_per_TPa": [2.36, 2.99, 0.19], "longitudinal_sound_speed_km_per_s": 6.83, "transverse_sound_speed_km_per_s": 3.72, "mean_sound_speed_km_per_s": 4.15, "debye_temperature_K": 543, "minimum_lattice_thermal_conductivity_W_per_m_K": 1.5}, "ground_state": {"method": "r²SCAN", "program": "dft", "energy_above_hull_meV_per_atom": 0, "magnetic_order": "none"}, "run_times": {"this_property": ["r²SCAN relaxation in a fixed cell for the elastic constants, 13 runs (24 atoms, 72 k-points): from 24 s (4 steps) to 37 s (7 steps) on 16 vCPUs (AMD EPYC), summing to 6.6 min."]}}